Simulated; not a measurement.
{"material": "amorphous Ge₅Te₇₆Se₁₉", "nominal_atomic_percent": {"Ge": 5.0, "Se": 19.0, "Te": 76.0}, "how_its_cells_were_made": "A learned potential (a NEP) cooled 6 melts of about 100 atoms (starting temperature 1200 K) at 0.7 K/ps, under 0.3 GPa, and another, PET-MAD, annealed them. VASP, in r²SCAN+rVV10 without spin, then relaxed each glass's atoms and volume at 0 K. The melts were cooled under a load, which was chosen to bring six trial glasses near their measured densities. So fast a quench leaves more disorder than a real glass has, and the composition may really crystallise or unmix.", "cell": "Number 4 of 6. One cell's values scatter about the glass's.", "atoms_in_the_cell": {"Ge": 5, "Se": 19, "Te": 76}, "structure": {"method": "A learned potential's quench, last relaxed in r²SCAN+rVV10 by our DFT code.", "cubic_cell_side_angstrom": 15.19, "positions_angstrom": {"Ge": [[2.93, 8.59, 1.83], [5.68, 6.05, 9.98], [0.05, 11.02, 1.34], [13.38, 7.39, 9.56], [3.59, 2.76, 7.63]], "Se": [[3.32, 5.77, 9.7], [13.96, 9.48, 2.64], [12.3, 8.55, 7.75], [1.68, 1.3, 7.82], [6.34, 8.04, 8.75], [11.76, 6.04, 10.76], [14.05, 11.67, 14.54], [7.36, 10.99, 0.8], [12.03, 9.69, 12.05], [5.98, 3.17, 4.78], [7.01, 2.53, 12.69], [12.34, 14.33, 5.59], [3.42, 13.08, 5.78], [4.71, 7.64, 0.53], [6.76, 4.2, 8.92], [6.7, 4.06, 1.28], [6.11, 6.18, 12.27], [1.74, 9.82, 0.17], [3.8, 10.21, 3.35]], "Te": [[3.05, 15.05, 9.7], [2.79, 12.42, 12.96], [3.38, 5.35, 7.14], [5.14, 11.59, 9.65], [12.63, 6.07, 2.19], [1.82, 0.48, 12.56], [10.01, 5.83, 8.95], [12.07, 2.14, 11.09], [14.49, 9.17, 11.15], [10.56, 1.04, 2.91], [7.84, 7.87, 2.49], [9.89, 1.73, 8.33], [6.72, 1.81, 2.55], [14.37, 4.7, 12.99], [1.12, 2.99, 11.33], [12.58, 1.72, 14.19], [9.46, 4.72, 4.67], [3.55, 5.02, 3.59], [12.75, 9.25, 14.48], [10.38, 8.84, 2.45], [4.83, 8.48, 4.91], [5.14, 2.38, 9.76], [13.94, 13.33, 11.28], [6.14, 13.85, 3.86], [4.88, 1.4, 13.53], [12.77, 0.18, 1.49], [3.39, 8.99, 7.52], [1.1, 12.7, 6.81], [7.01, 8.84, 12.39], [5.02, 13.91, 7.69], [0.77, 9.93, 6.25], [12.52, 2.81, 4.33], [14.25, 0.7, 5.16], [11.33, 3.93, 7.33], [14.73, 14.64, 13.89], [7.75, 6.33, 6.26], [3.19, 4.52, 13.76], [11.84, 14.49, 8.16], [8.96, 13.72, 1.94], [9.88, 10.18, 15.15], [1.26, 6.53, 13.19], [13.67, 11.02, 4.66], [11.32, 12.89, 0.63], [15.01, 5.71, 8.49], [13.52, 12.17, 8.62], [9.03, 1.16, 13.59], [2.26, 14.42, 1.17], [11.49, 14.49, 11.39], [10.42, 3.65, 14.32], [14.32, 3.85, 2.41], [14.37, 1.88, 9.57], [7.96, 11.73, 12.74], [2.69, 2.48, 2.58], [9.92, 11.79, 4.66], [8.37, 13.44, 6.35], [1.38, 3.18, 0.26], [2.38, 8.81, 10.29], [4.42, 1.32, 5.59], [7.32, 10.31, 4.62], [0.66, 12.95, 2.99], [9.08, 8.76, 6.14], [12.19, 6.05, 14.46], [4.81, 13.27, 1.45], [7.27, 14.88, 9.9], [8.59, 8.5, 10.01], [5.36, 9.92, 14.75], [11.27, 10.55, 8.95], [1.43, 6.69, 2.78], [8.17, 12.16, 10.0], [7.09, 14.97, 0.06], [0.08, 6.69, 5.89], [8.91, 5.23, 1.89], [8.48, 0.96, 6.0], [2.16, 11.62, 10.32], [5.1, 13.9, 11.69], [12.59, 6.47, 5.22]]}}, "density": {"method": "The volume that VASP's r²SCAN+rVV10 gave after the learned potential's quench.", "known_error": "It was about 4% under the measured density in 32 chalcogenide glasses and films.", "g_per_cm3": 5.48}, "thermal_conductivity": {"method": "Calculated by the harmonic theory of Allen and Feldman, in r²SCAN+rVV10 without spin, by our plane-wave PAW DFT code. That relaxed the cell's atoms again at its volume, to 0.003 eV/Å, and found its force constants by perturbation theory, at 300 eV and Γ. They were interpolated to 4×4×4 wavevectors. The long-ranged forces of the Born charges are left out in this cell, where the filled and empty levels at that k-point, which may be a defect's, lie within 0.5 eV, and the levels there are smeared by 0.05 eV. A mode's diffusivity sums its couplings to the others by the heat flux, and we gave that sum's delta function a Gaussian's standard deviation of 0.28 meV, which is four spacings of the lower half of the modes. The modes have Bose–Einstein statistics, and the structure is frozen at every temperature. Anharmonicity, the long free paths of sound waves, any electrons' heat and a film's interfaces are left out.", "known_error": "It usually reads low, and it failed its check on changes. For about 35 chalcogenide glasses and films at room temperature, it gave a median of about 0.75 of the measured value, and 0.6 to 1.15 for eight in ten. Most bulk selenides read about 0.7, as did Ge₂Sb₂Te₅, the best-measured film, while one laboratory's films and two Te-rich glasses mostly read high. It followed the changes among bulk Ge–Ga–Se glasses, but among like tellurides it did worse than assuming none. Other temperatures are unchecked, and many such glasses soften or crystallise below 600 K.", "at_300_k_w_per_m_k": 0.146, "along_x_y_and_z_at_300_k_w_per_m_k": [0.144, 0.15, 0.145], "by_temperature_w_per_m_k": {"100 K": 0.139, "150 K": 0.143, "200 K": 0.145, "250 K": 0.146, "300 K": 0.146, "400 K": 0.146, "500 K": 0.147, "600 K": 0.147}}, "run_times": ["r²SCAN+rVV10 relaxation, perturbation theory and Allen–Feldman sums in our DFT code (100 atoms): 3,393 s on 16 vCPUs (AMD EPYC)."]}